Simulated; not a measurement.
{"formula": "C17H16F2O2", "space_group": "P-1", "property": "electric field gradients and quadrupole couplings", "method": {"name": "r²SCAN+rVV10", "program": "dft", "known_error": "In our tests on 74 crystals, 83 quadrupole couplings of various elements lay typically 10% from the measured ones, and within 25% four times in five, though small ones can be far off."}, "notes": ["The gradients are for atoms at rest. Vzz is the tensor's principal value of largest size. A coupling is the size of eQVzz/h, for the isotope's tabulated quadrupole moment Q (Stone, IAEA, INDC(NDS)-0833, 2021). A site's number counts its element's sites in the structure's order.", "Our tests had no ²H. Where water or a CH₃, NH₃ or NH₄ group turns, a measured coupling is an average, and can be far smaller.", "The remaining notes are on the crystal's structure and ground state.", "In a crystal of molecules, the gap in r²SCAN+rVV10 was typically 35 to 45% narrower than by G₀W₀ in our tests."], "caution": "Some of these results are doubtful; see the notes after them.", "values": {"sites": {"C1": {"Vzz_1e21_V_per_m2": 2.82, "asymmetry": 0.1}, "C2": {"Vzz_1e21_V_per_m2": 2.79, "asymmetry": 0.17}, "C3": {"Vzz_1e21_V_per_m2": 2.03, "asymmetry": 0.24}, "C4": {"Vzz_1e21_V_per_m2": 2.63, "asymmetry": 0.24}, "C5": {"Vzz_1e21_V_per_m2": -4.33, "asymmetry": 0.82}, "C6": {"Vzz_1e21_V_per_m2": 1.72, "asymmetry": 0.39}, "C7": {"Vzz_1e21_V_per_m2": 2.21, "asymmetry": 0.64}, "C8": {"Vzz_1e21_V_per_m2": 1.62, "asymmetry": 0.09}, "C9": {"Vzz_1e21_V_per_m2": 4.29, "asymmetry": 0.84}, "C10": {"Vzz_1e21_V_per_m2": 3.09, "asymmetry": 0.22}, "C11": {"Vzz_1e21_V_per_m2": -4.21, "asymmetry": 0.94}, "C12": {"Vzz_1e21_V_per_m2": -0.72, "asymmetry": 0.51}, "C13": {"Vzz_1e21_V_per_m2": -0.7, "asymmetry": 0.61}, "C14": {"Vzz_1e21_V_per_m2": 2.87, "asymmetry": 0.18}, "C15": {"Vzz_1e21_V_per_m2": 2.71, "asymmetry": 0.18}, "C16": {"Vzz_1e21_V_per_m2": 1.12, "asymmetry": 0.08}, "C17": {"Vzz_1e21_V_per_m2": -0.87, "asymmetry": 0.78}, "H1": {"Vzz_1e21_V_per_m2": 2.87, "asymmetry": 0.07, "isotope": "2H", "quadrupole_coupling_size_MHz": 0.198, "highest_NQR_line_MHz": 0.152}, "H2": {"Vzz_1e21_V_per_m2": 2.15, "asymmetry": 0.18, "isotope": "2H", "quadrupole_coupling_size_MHz": 0.149, "highest_NQR_line_MHz": 0.118}, "H3": {"Vzz_1e21_V_per_m2": 2.87, "asymmetry": 0.07, "isotope": "2H", "quadrupole_coupling_size_MHz": 0.199, "highest_NQR_line_MHz": 0.152}, "H4": {"Vzz_1e21_V_per_m2": 2.86, "asymmetry": 0.06, "isotope": "2H", "quadrupole_coupling_size_MHz": 0.197, "highest_NQR_line_MHz": 0.151}, "H5": {"Vzz_1e21_V_per_m2": 2.88, "asymmetry": 0.06, "isotope": "2H", "quadrupole_coupling_size_MHz": 0.199, "highest_NQR_line_MHz": 0.153}, "H6": {"Vzz_1e21_V_per_m2": 2.71, "asymmetry": 0.02, "isotope": "2H", "quadrupole_coupling_size_MHz": 0.188, "highest_NQR_line_MHz": 0.142}, "H7": {"Vzz_1e21_V_per_m2": 2.73, "asymmetry": 0.03, "isotope": "2H", "quadrupole_coupling_size_MHz": 0.189, "highest_NQR_line_MHz": 0.143}, "H8": {"Vzz_1e21_V_per_m2": 2.77, "asymmetry": 0.03, "isotope": "2H", "quadrupole_coupling_size_MHz": 0.192, "highest_NQR_line_MHz": 0.145}, "H9": {"Vzz_1e21_V_per_m2": 2.68, "asymmetry": 0.02, "isotope": "2H", "quadrupole_coupling_size_MHz": 0.185, "highest_NQR_line_MHz": 0.14}, "H10": {"Vzz_1e21_V_per_m2": 2.92, "asymmetry": 0.07, "isotope": "2H", "quadrupole_coupling_size_MHz": 0.202, "highest_NQR_line_MHz": 0.155}, "H11": {"Vzz_1e21_V_per_m2": 2.84, "asymmetry": 0.06, "isotope": "2H", "quadrupole_coupling_size_MHz": 0.196, "highest_NQR_line_MHz": 0.15}, "H12": {"Vzz_1e21_V_per_m2": 2.88, "asymmetry": 0.03, "isotope": "2H", "quadrupole_coupling_size_MHz": 0.199, "highest_NQR_line_MHz": 0.151}, "H13": {"Vzz_1e21_V_per_m2": 2.82, "asymmetry": 0.03, "isotope": "2H", "quadrupole_coupling_size_MHz": 0.195, "highest_NQR_line_MHz": 0.148}, "H14": {"Vzz_1e21_V_per_m2": 2.91, "asymmetry": 0.06, "isotope": "2H", "quadrupole_coupling_size_MHz": 0.201, "highest_NQR_line_MHz": 0.154}, "H15": {"Vzz_1e21_V_per_m2": 2.73, "asymmetry": 0.04, "isotope": "2H", "quadrupole_coupling_size_MHz": 0.189, "highest_NQR_line_MHz": 0.143}, "H16": {"Vzz_1e21_V_per_m2": 2.7, "asymmetry": 0.03, "isotope": "2H", "quadrupole_coupling_size_MHz": 0.187, "highest_NQR_line_MHz": 0.142}, "O1": {"Vzz_1e21_V_per_m2": -12.8, "asymmetry": 0.36, "Vzz_axis": "at 87° to its shortest bond (to C)", "isotope": "17O", "quadrupole_coupling_size_MHz": 7.95, "highest_NQR_line_MHz": 2.33}, "O2": {"Vzz_1e21_V_per_m2": 12.1, "asymmetry": 0.18, "Vzz_axis": "at 46° to the line to its nearest atom, an H", "isotope": "17O", "quadrupole_coupling_size_MHz": 7.49, "highest_NQR_line_MHz": 2.23}, "F1": {"Vzz_1e21_V_per_m2": 27.5, "asymmetry": 0.18}, "F2": {"Vzz_1e21_V_per_m2": 27.5, "asymmetry": 0.19}}}, "structure": {"cell": {"a": 5.926, "b": 10.258, "c": 11.963, "alpha": 80.61, "beta": 85.01, "gamma": 74.03}, "sites": [["C", "2i", 0.0226, 0.2179, 0.0841], ["C", "2i", 0.0181, 0.6183, 0.1529], ["C", "2i", 0.0622, 0.1164, 0.178], ["C", "2i", 0.0608, 0.5064, 0.2385], ["C", "2i", 0.0842, 0.9701, 0.8014], ["C", "2i", 0.1577, 0.7654, -0.0105], ["C", "2i", 0.2036, 0.6528, 0.0853], ["C", "2i", 0.2633, 0.9607, 0.8716], ["C", "2i", 0.2945, 0.8741, 0.4796], ["C", "2i", 0.2883, 0.4252, 0.2587], ["C", "2i", 0.2942, 0.8584, 0.9642], ["C", "2i", 0.3357, 0.3073, 0.3533], ["C", "2i", 0.4096, 0.3477, 0.4596], ["C", "2i", 0.4323, 0.5725, 0.1069], ["C", "2i", 0.4732, 0.46, 0.1913], ["C", "2i", 0.4689, 0.7277, 0.3373], ["C", "2i", 0.4826, 0.2265, 0.5532], ["H", "2i", 0.0844, 0.5196, 0.7094], ["H", "2i", 0.1135, 0.061, 0.4478], ["H", "2i", 0.1306, 0.2894, 0.0689], ["H", "2i", 0.16, 0.3194, 0.8613], ["H", "2i", 0.1997, 0.1058, 0.2353], ["H", "2i", 0.1783, 0.271, 0.3745], ["H", "2i", 0.2633, 0.4253, 0.4923], ["H", "2i", 0.327, 0.6771, 0.3517], ["H", "2i", 0.3456, 0.1722, 0.5717], ["H", "2i", 0.3732, 1.0307, 0.856], ["H", "2i", 0.3486, 0.6032, 0.7955], ["H", "2i", 0.3738, 0.3445, 0.6914], ["H", "2i", 0.4193, 0.8141, 0.2697], ["H", "2i", 0.4216, 0.4046, 0.9459], ["H", "2i", 0.4445, 0.6053, 0.5625], ["H", "2i", 0.4755, 0.2224, 0.326], ["O", "2i", 0.1358, 0.8383, 0.5394], ["O", "2i", 0.2782, 1.0012, 0.4335], ["F", "2i", 0.0538, 0.0677, 0.7095], ["F", "2i", 0.4653, 0.8511, 0.0344]], "relaxed_in": "r²SCAN+rVV10", "starting_structure": "a measured one from the Crystallography Open Database"}, "ground_state": {"method": "r²SCAN+rVV10", "program": "dft", "energy_above_hull_meV_per_atom": 174, "magnetic_order": "none"}, "notes_on_the_results": {"notes": ["By Löwdin's projections, O1's p orbital along the axis of Vzz holds 1.80 electrons, and the two across it 1.50 each on average; O2's p orbital along the axis of Vzz holds 1.37 electrons, and the two across it 1.73 each on average. These counts move charge from anions to cations, so they compare only between sites with like neighbours, and to about 0.03 electron. In our tests such counts followed large changes of a gradient, but not always those of about 10%.", "Where the asymmetry is near 1, Vzz's sign and axis say little.", "The remaining notes are on the crystal's structure and ground state.", "The crystal's relaxation moved far from the starting structure.", "Its volume ends 8% smaller than in the measured structure from which it began. The calculation leaves out thermal and zero-point expansion."]}, "run_times": {"this_property": ["r²SCAN+rVV10 single point with electric field gradients (74 atoms, 72 k-points): 24 s on 16 vCPUs (AMD EPYC).", "r²SCAN+rVV10 single point (74 atoms, 72 k-points): 44 s on 16 vCPUs (AMD EPYC).", "Together these used 18 vCPU-minutes."]}}